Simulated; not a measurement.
{"formula": "Ca2AgF6", "space_group": "P4_2/mnm", "property": "magnetic ordering temperature, exchange couplings and magnons", "method": {"name": "r²SCAN fit to collinear orders' energies, with a classical Monte Carlo", "program": "The DFT code and UppASD 6.0.2", "known_error": "Our tests had too few crystals with such spins to give its error."}, "notes": ["The couplings are from the energies of collinear orders, with the relaxed crystal held. 10 runs were made, in cells of up to 36 atoms. The k-meshes have 32 to 64 points.", "The Curie–Weiss temperature is much rougher than an ordering temperature, and can have the wrong sign where couplings compete.", "A coupling's neighbours are the number of such pairs that an atom of its first site has, on average.", "With the same couplings, quantum spins S would have mean-field and Curie–Weiss temperatures (S + 1)/S times as large as these classical ones.", "The remaining notes are on the crystal's structure and ground state.", "r²SCAN can choose the wrong magnetic order, or give one to a crystal that really has none."], "caution": "Some of these results are doubtful; see the notes after them.", "structure": {"cell": {"a": 5.044, "c": 10.899}, "sites": [["Ag", "2a", 0, 0, 0], ["Ca", "4e", 0, 0, 0.3328], ["F", "4f", 0.2944, 0.2944, 0], ["F", "8j", 0.3087, 0.3087, 0.3303]], "relaxed_in": "r²SCAN", "starting_structure": "a calculated one from the Alexandria database"}, "values": {"neel_temperature_K": 0.85, "mean_field_temperature_K": 12, "curie_weiss_temperature_K": -10, "model_keeps_the_order": true, "magnon_bandwidth_meV": 6.2, "fastest_magnon_speed_km_per_s": 5.2, "mean_spins_with_what_they_induce_μB": {"Ag": 1.0}, "chief_couplings": [{"pair": "Ag–Ag", "distance_Å": 5.04, "neighbours": 4, "spins": "half opposed", "J_meV": 0.01}, {"pair": "Ag–Ag", "distance_Å": 6.51, "neighbours": 8, "spins": "half opposed", "J_meV": 0.03}, {"pair": "Ag–Ag", "distance_Å": 7.13, "neighbours": 2, "spins": "opposed", "J_meV": -1.5}]}, "ground_state": {"method": "r²SCAN", "program": "dft", "energy_above_hull_meV_per_atom": 102, "magnetic_order": "antiferromagnetic"}, "notes_on_the_results": {"notes": ["They are fitted to E = −Σ J e·e over pairs of unit vectors, so a positive J favours parallel spins. There are 3 couplings, out to 7.1 Å, which take in those of longer bonds. The fit has no separate term for one bond within that reach, at 7.13 Å, so its coupling is either missing or taken in by others. The fit misses the energies by 0.00 meV per spin, where those energies span 3.1 meV per spin. Divalent silver is like divalent copper, for which KCuF₃ came out over four times too warm, and it has hardly been tested here.", "All of one atom's couplings add up to: Ag +3.01 meV. In such a sum each counts as positive where it favours this order. In the model, parallel spins lie 2.9 meV per spin above this order, with the structure held.", "This order isn't quite stable in the model, but cooling it in UppASD finds nothing that is lower by a thousandth of its energy.", "In one direction its order has next to no stiffness, since its layers or chains are hardly coupled or since couplings cancel, and a lone layer or chain of such spins never quite orders. So the Monte Carlo's figure is only an estimate: the temperature at which the order spreads across the finite sample that was simulated, or across one of its layers. Whether and where the real crystal orders would depend on its anisotropy and on quantum fluctuations, which are left out.", "The magnons are from linear spin-wave theory without anisotropy. The lowest branch's long waves travel at up to 4.5 km/s. Another branch, with little or no gap, reaches 5.2 km/s, by the same theory in our own scripts. The second is taken as the magnons' speed.", "The remaining notes are on the crystal's structure and ground state.", "Without a U, the gap in r²SCAN of a compound with moments on an open d shell can be several times too narrow."]}, "run_times": {"this_property": ["r²SCAN single point, 8 runs (36 atoms, spin-polarised): from 12 s (36 k-points) to 21 s (32 k-points) on 16 vCPUs (AMD EPYC), summing to 2.0 min.", "r²SCAN single point, 2 runs (18 atoms, 64 k-points, spin-polarised): 17 to 22 s each on 4 vCPUs (AMD EPYC).", "UppASD, classical Heisenberg Monte Carlo temperature scan with the model's ground state and spin waves (4 spins and 28 couplings per cell, supercells of some thousands of spins): 41 s on 16 vCPUs (AMD EPYC).", "Together these used 45 vCPU-minutes."]}}